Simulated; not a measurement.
{"formula": "CaNi2(PO4)2", "space_group": "C2/c", "property": "electronic permittivity and Born charges", "method": {"name": "HSE06 perturbation theory, with the ions held, on the structure from r²SCAN+U (U = 2.4 eV on Ni), in its magnetic order and averaged over that order's domains", "program": "dft", "known_error": "In our tests of HSE06 on 15 magnetic insulators, beside four in which it gave no value or didn't finish, the electronic permittivity was typically 6% from the measured one, and no crystal's mean error was much over 10%, except in two compounds of Eu, whose values were 20 and 51% too high."}, "notes": ["The indices and the reflectance, at normal incidence, hold well below the gap and above the vibrations, and the polarisability is by Clausius and Mossotti's relation. A single permittivity is a mean over directions, and the single index and the reflectance follow from the mean electronic permittivity. The principal indices are listed lowest first, and the birefringence is their spread.", "Tensors have x along a and y in the plane of a and b, and a Born tensor is that of the atom at its site's listed position, with a row for each direction of the field. An element's sites are numbered in the structure's order.", "The structure's stability wasn't tested in HSE06.", "The remaining notes are on the crystal's structure and ground state.", "In our tests on oxides of divalent Mn or Ni, the gap in r²SCAN with a U was mostly too narrow, by up to 1.8 eV.", "r²SCAN+U can choose the wrong magnetic order, or give one to a crystal that really has none."], "values": {"electronic_permittivity": 2.94, "refractive_index": 1.72, "principal_refractive_indices": [1.702, 1.72, 1.724], "birefringence": 0.023, "reflectance_below_the_gap": 0.069, "electronic_polarisability_Å3_per_formula_unit": 14.4, "electronic_permittivity_tensor": [[2.95, 0, -0.04], [0, 2.96, 0], [-0.04, 0, 2.92]], "born_charges_e": [{"site": "Ca", "mean": 2.49, "tensor": [[2.59, -0.02, -0.04], [-0.04, 2.44, 0.04], [-0.02, 0.18, 2.43]]}, {"site": "Ni1", "mean": 2.19, "tensor": [[2.24, 0.17, -0.16], [0.17, 2.42, 0.2], [-0.22, 0.02, 1.9]]}, {"site": "Ni2", "mean": 2.3, "tensor": [[2.13, 0, 0.15], [0, 1.93, 0], [-0.15, 0, 2.85]]}, {"site": "Ni3", "mean": 2.11, "tensor": [[2.14, -0.14, -0.21], [-0.24, 2.05, -0.21], [-0.09, -0.14, 2.12]]}, {"site": "P1", "mean": 3.58, "tensor": [[3.54, -0.13, -0.14], [0.11, 3.94, -0.07], [0.01, -0.07, 3.27]]}, {"site": "P2", "mean": 3.64, "tensor": [[3.83, 0.15, 0.16], [0.18, 3.49, 0.17], [0.1, -0.19, 3.6]]}, {"site": "O1", "mean": -1.8, "tensor": [[-1.43, -0.23, -0.04], [-0.08, -2.66, 0.2], [-0.12, 0.14, -1.32]]}, {"site": "O2", "mean": -1.69, "tensor": [[-1.33, -0.17, 0.27], [-0.12, -1.73, 0.67], [0.21, 0.72, -2.0]]}, {"site": "O3", "mean": -1.77, "tensor": [[-1.96, 0.27, -0.61], [0.24, -1.85, 0.18], [-0.57, 0.21, -1.51]]}, {"site": "O4", "mean": -1.81, "tensor": [[-2.44, 0.39, 0.71], [0.26, -1.41, 0.01], [0.68, -0.03, -1.6]]}, {"site": "O5", "mean": -1.73, "tensor": [[-2.61, -0.06, -0.13], [-0.07, -0.96, -0.1], [-0.24, -0.06, -1.62]]}, {"site": "O6", "mean": -1.73, "tensor": [[-1.53, -0.34, 0.3], [-0.29, -1.35, 0.01], [0.38, 0.11, -2.31]]}, {"site": "O7", "mean": -1.78, "tensor": [[-1.54, -0.07, -0.33], [-0.06, -1.84, -0.65], [-0.26, -0.52, -1.97]]}, {"site": "O8", "mean": -1.74, "tensor": [[-1.46, -0.31, 0.07], [-0.29, -2.3, -0.43], [0.1, -0.45, -1.46]]}]}, "structure": {"cell": {"a": 16.704, "b": 4.939, "c": 16.78, "beta": 117.89}, "sites": [["Ca", "8f", 0.1561, 0.1635, 0.1439], ["Ni", "4c", 0.25, 0.25, 0], ["Ni", "4e", 0, 0.1386, 0.25], ["Ni", "8f", 0.0955, 0.205, 0.4603], ["P", "8f", 0.0144, 0.2927, 0.6117], ["P", "8f", 0.217, 0.223, 0.3688], ["O", "8f", 0.0219, 0.3975, 0.1293], ["O", "8f", 0.0537, 0.1248, 0.6982], ["O", "8f", 0.0861, 0.2177, 0.9515], ["O", "8f", 0.0726, 0.2212, 0.5654], ["O", "8f", 0.119, 0.2389, 0.3545], ["O", "8f", 0.2253, 0.3222, 0.2877], ["O", "8f", 0.2237, 0.0873, 0.5505], ["O", "8f", 0.2465, 0.4344, 0.1038]], "relaxed_in": "r²SCAN+U (U = 2.4 eV on Ni)", "starting_structure": "a calculated one from the Materials Project"}, "ground_state": {"method": "r²SCAN+U", "program": "dft", "energy_above_hull_meV_per_atom": 12, "magnetic_order": "antiferromagnetic"}, "run_times": {"this_property": ["HSE06 single point (104 atoms, 4 k-points, spin-polarised): 65 min on 32 vCPUs (Intel Xeon).", "HSE06 DFPT permittivity and Born charges with their ground state (104 atoms, 4 k-points, further k-points of its own for the field's response, spin-polarised): 50 min on 32 vCPUs (Intel Xeon).", "Together these used 62 vCPU-hours."]}}